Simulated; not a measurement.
{"series": "Guests making the same hops into vacancies of amorphous NbN, in which only the guest changes", "guest": "La", "host": "amorphous NbN", "what": "One La atom on a site of Nb, hopping into a vacancy of that site's element beside it. A real glass needn't diffuse by vacancies, which can close up, above all when it's warm.", "method": "Plane-wave PAW DFT in our DFT code, in neutral cells at the host's own lattice, with a Gaussian smearing of 0.1 eV and no vibrational terms. r²SCAN relaxed the atoms to about 0.025 eV/Å, and ran climbing-image elastic bands to 0.06, at the one k-point (¼, ¼, ¼) and without the program's default test that a top has only one unstable direction. Its energies are single points with a search for lower electronic states, on a shifted 2×2×2 mesh, with a smooth cutoff centred on 510 eV, and are extrapolated to no smearing. PBEsol and RPBE have the same structures, scaled to the host's volume in that functional, with no relaxation or search of their own, so a very low barrier can come out negative. They start from r²SCAN's state, or for a foreign guest from V to Ni afresh, with a moment on it.", "search": "The learned potential PET-MAD-S 1.6 tried 24 random vacancies, each with up to three of its nearest like atoms. 23 stayed open at both ends of a hop with a barrier, and each took its easiest such hop. r²SCAN ran 12 of them for the host's own atom, and these are among those that it confirmed. So they aren't a fair sample of all its sites, and probably favour that atom over a guest. A guest starts from that atom's band. The potential also relaxed three bowed paths for it, and r²SCAN ran the lowest that went another way, if that was about as low. Other neighbours' hops, and the vacancy's way back round the guest, weren't tried.", "definitions": "The substitution energy is that of exchanging a host atom for the guest, with both elements as reservoirs. It and the binding count from any lower state to which the host relaxed once its atom was put back (host_settled_by_eV). A vacancy's formation energy is against its own element too. The binding is positive where the guest makes the vacancy cheaper to form. The barrier is the path's top over its start. The activation over the host's own atom is the guest's barrier, less that atom's on the same hop and less the binding. An element's reference is its crystal, relaxed in each functional: double hexagonal close-packed La; body-centred cubic Nb. A rate is (kT/h) exp(−barrier/kT), with that prefactor assumed, for a guest that is already at the start. It ignores the hop back, and so is no rate of diffusion. Neighbours lie within 0.45 Å of the sum of the two covalent radii. Charges and volumes are Bader's, and are null where the program warned of unstable basins at or beside the guest, and for Be, whose charges proved erratic. Moments are Hirshfeld's, and in a host that is otherwise no magnet a small one on the cell alone may be an artefact. atoms_near lists those within 3.6 Å of the guest, by their x, y and z from it in Å. band is at the one k-point, and gives each image's distance of the guest from its start in Å, and its energy in eV. Of the other bands, an unfinished one was usually stopped as too high, so its top is no saddle, and one to no well ends under 0.05 eV below its top. band's_warnings are the program's own codes. estimated_change_at_a_relaxed_volume_eV comes from the pressures and the bulk modulus, and isn't included in any value.", "lab_check": "This sort of host hasn't been checked. In metallic glasses, changes between guests in the main method's mean activation over the host's own atom missed those in measured activation energies of diffusion by 105% of their size.", "known_errors": "Sites differ, and one guest's barriers in one host scatter by a median 60% of their mean. A missed path leaves a barrier too high. Twice as many bowed paths from another seed moved 48 barriers by a mean of 0.000 eV (0.0% of their mean size). Going from the one k-point to the mesh moved 1309 barriers of voids and vacancies by a mean of 0.05 eV (5% of their mean size), and a 3×3×3 mesh then moved 16 voids' barriers by a mean of 0.02 eV (1% of their mean size). VASP's r²SCAN, on the same structures, differed from 23 barriers by a mean of 0.005 eV (0.5% of their mean size). The test of a top's order left 13 voids' barriers unchanged, 12 of them in metallic glasses. Three more, in trial cells of nitrides, gave no comparison, as the repeat found a lower start. No larger cell was tried.", "the_host": {"cells": "3 periodic cells with no surface, chosen from four or five for a low energy and no strong Bragg peak, though so small a cell can be partly ordered or demixed. Learned potentials quenched them from the melt (NEP89, under 1 GPa, at about 100 K/ps; PET-MAD-S 1.6 at about 200 K/ps), with springs to keep hot anions from pairing. The learned PET-MAD-S 1.6 annealed each briefly and kept whichever of 500 or more local disturbances, swaps of unlike atoms among them, lowered it, and r²SCAN relaxed it to about zero stress. Such a glass can still settle further, and a deposited film can be more porous, less pure or crystalline.", "atoms_in_a_cell": {"N": 56, "Nb": 56}, "in_r²SCAN_without_spin": {"density_g_cm3": 7.47, "one_cell's_rough_bulk_modulus_GPa": 240, "states_at_the_Fermi_level_per_eV_and_atom": 0.36, "mean_Bader_charges_e": {"N": -1.64, "Nb": 1.64}}}, "over_the_hops": {"on_Nb_sites": {"substitution_energy_eV": {"count": 4, "mean": {"r²SCAN": 0.96, "PBEsol": 1.07, "RPBE": 0.88}, "r²SCAN's_range": [-0.7, 1.71], "r²SCAN's_standard_error": 0.56, "methods'_agreement_beyond_0.05_eV": {"on_each_member's_sign": {"agree": 4, "disagree": 0}, "on_each_pair's_order": {"agree": 6, "disagree": 0}}}, "binding_to_the_vacancy_eV": {"count": 4, "mean": {"r²SCAN": 1.14, "PBEsol": 1.09, "RPBE": 0.95}, "r²SCAN's_range": [0.16, 1.69], "r²SCAN's_standard_error": 0.34, "methods'_agreement_beyond_0.05_eV": {"on_each_member's_sign": {"agree": 3, "disagree": 0, "too_close_to_tell": 1}, "on_each_pair's_order": {"agree": 5, "disagree": 0, "too_close_to_tell": 1}}}, "barrier_eV": {"count": 2, "mean": {"r²SCAN": 0.68, "PBEsol": 0.75, "RPBE": 0.69}, "r²SCAN's_range": [0.06, 1.3], "r²SCAN's_standard_error": 0.62, "methods'_agreement_beyond_0.05_eV": {"on_each_member's_sign": {"agree": 2, "disagree": 0}, "on_each_pair's_order": {"agree": 1, "disagree": 0}}}, "activation_over_the_host's_own_atom_eV": {"count": 2, "mean": {"r²SCAN": -1.62, "PBEsol": -1.64, "RPBE": -1.41}, "r²SCAN's_range": [-1.96, -1.29], "r²SCAN's_standard_error": 0.33, "methods'_agreement_beyond_0.05_eV": {"on_each_member's_sign": {"agree": 2, "disagree": 0}, "on_each_pair's_order": {"agree": 1, "disagree": 0}}}}}, "hops": [{"hop": 1, "cell": 1, "between_sites_of": "Nb", "no_barrier": "From both sites the guest relaxed to within 1 Å of one place, so it makes no hop between them.", "doubts": ["At the start, the guest lies over 1 Å from its place in the hop of the host's own atom."], "substitution_energy_eV": {"r²SCAN": 1.51, "PBEsol": 1.55, "RPBE": 1.48}, "binding_to_the_vacancy_eV": {"r²SCAN": 1.69, "PBEsol": 1.55, "RPBE": 1.39}, "barrier_of_the_host's_own_atom_eV": {"r²SCAN": 2.01, "PBEsol": 2.09, "RPBE": 2.08}, "vacancy's_formation_energy_with_no_guest_eV": {"r²SCAN": 2.14, "PBEsol": 2.45, "RPBE": 1.7}, "in_r²SCAN": {"with_no_vacancy": {"distance_from_the_site_Å": 0.2, "neighbours": {"N": {"count": 6, "shortest_Å": 2.39, "mean_Å": 2.54}, "Nb": {"count": 11, "shortest_Å": 2.96, "mean_Å": 3.22}}, "charge_e": 1.39, "volume_Å³": 17.0, "moment_μB": 0.0}, "at_the_start": {"neighbours": {"N": {"count": 7, "shortest_Å": 2.23, "mean_Å": 2.61}, "Nb": {"count": 13, "shortest_Å": 3.05, "mean_Å": 3.56}}, "charge_e": 1.76, "volume_Å³": 18.2, "moment_μB": 0.0, "atoms_near": "N 0.19 1.10 1.93; N -0.06 -2.32 -0.62; N -1.34 2.09 -0.56; N 1.73 0.26 -2.06; N -1.68 -0.42 -2.13; N -1.62 -1.06 2.01; N 1.53 2.39 -0.48; Nb 0.01 1.95 -2.34; Nb 0.06 2.97 0.93; Nb 0.33 -1.08 -2.91; Nb 1.77 -2.70 0.29; N 3.08 -1.14 0.13; Nb -1.14 -2.90 1.19; Nb -1.49 0.79 3.07; Nb -2.15 -2.41 -1.44"}}}, {"hop": 2, "cell": 1, "between_sites_of": "Nb", "barrier_eV": {"r²SCAN": 0.06, "PBEsol": 0.12, "RPBE": 0.11}, "end_over_start_eV": {"r²SCAN": -0.63, "PBEsol": -0.59, "RPBE": -0.59}, "substitution_energy_eV": {"r²SCAN": 1.71, "PBEsol": 1.8, "RPBE": 1.56}, "binding_to_the_vacancy_eV": {"r²SCAN": 1.25, "PBEsol": 1.06, "RPBE": 1.0}, "activation_over_the_host's_own_atom_eV": {"r²SCAN": -1.96, "PBEsol": -1.85, "RPBE": -1.8}, "barrier_of_the_host's_own_atom_eV": {"r²SCAN": 0.76, "PBEsol": 0.9, "RPBE": 0.91}, "vacancy's_formation_energy_with_no_guest_eV": {"r²SCAN": 1.62, "PBEsol": 2.1, "RPBE": 1.29}, "log10_of_the_hop's_rate_per_s": {"100 °C": {"r²SCAN": 12.1, "PBEsol": 11.3, "RPBE": 11.5, "spread": 0.8}, "400 °C": {"r²SCAN": 12.7, "PBEsol": 12.3, "RPBE": 12.4, "spread": 0.4}}, "in_r²SCAN": {"with_no_vacancy": {"distance_from_the_site_Å": 0.2, "neighbours": {"N": {"count": 7, "shortest_Å": 2.26, "mean_Å": 2.57}, "Nb": {"count": 12, "shortest_Å": 3.05, "mean_Å": 3.32}}, "charge_e": 1.45, "volume_Å³": 16.8, "moment_μB": 0.0}, "at_the_start": {"neighbours": {"N": {"count": 7, "shortest_Å": 2.25, "mean_Å": 2.59}, "Nb": {"count": 13, "shortest_Å": 2.97, "mean_Å": 3.5}}, "charge_e": 1.71, "volume_Å³": 17.8, "moment_μB": 0.0, "atoms_near": "N -0.95 -1.33 -1.55; N -1.35 -1.06 1.52; N 1.65 1.76 -0.28; N -0.88 1.98 1.19; N 2.05 -0.76 -1.71; N 2.55 -0.56 1.06; Nb 1.33 1.15 -2.40; N -0.49 2.22 -2.11; Nb -0.73 0.71 2.95; Nb 2.15 1.46 1.88; Nb -2.26 -2.33 -0.28; Nb 0.07 3.33 -0.34; N -3.42 -0.52 -0.19; Nb 0.55 -2.69 -2.13; Nb 3.43 0.54 -0.53; Nb 1.79 -1.44 2.76"}, "at_the_top": {"neighbours": {"N": {"count": 7, "shortest_Å": 2.28, "mean_Å": 2.63}, "Nb": {"count": 13, "shortest_Å": 2.95, "mean_Å": 3.59}}, "charge_e": 1.73, "volume_Å³": 18.2, "moment_μB": 0.0, "atoms_near": "N -0.51 -1.70 -1.43; N -0.82 -1.33 1.68; N -0.46 1.81 1.45; N 2.03 1.42 -0.11; N -0.01 2.14 -1.95; Nb 1.79 0.78 -2.22; N -2.89 -0.81 -0.02; N 2.46 -1.09 -1.51; Nb 0.55 3.13 -0.14; Nb -0.26 0.46 3.14; Nb -1.75 -2.66 -0.09; N 3.05 -0.86 1.23; Nb 2.57 1.13 2.01; Nb -2.60 1.82 1.55; Nb -1.04 -1.12 -3.20; N -2.81 2.15 -0.35"}, "moving_most_across_the_top": "the guest", "at_the_end": {"neighbours": {"N": {"count": 8, "shortest_Å": 2.31, "mean_Å": 2.57}, "Nb": {"count": 10, "shortest_Å": 3.09, "mean_Å": 3.34}}, "charge_e": 1.76, "volume_Å³": 16.4, "moment_μB": 0.0}, "jump_Å": 1.62, "neighbours_left_behind": 7, "other_atoms_that_moved_over_1_Å": [], "band": [[0.0, 0.0], [0.2, 0.03], [0.6, 0.07], [1.0, -0.15], [1.4, -0.57], [1.6, -0.7], [1.6, -0.72], [1.6, -0.7], [1.6, -0.64], [1.6, -0.67]], "band's_warnings": ["neb_end_point"], "moved_with_spin": false, "rise_in_the_cell's_pressure_from_start_to_top_GPa": 0.06, "estimated_change_at_a_relaxed_volume_eV": {"barrier": 0.0}}}, {"hop": 3, "cell": 2, "between_sites_of": "Nb", "barrier_eV": {"r²SCAN": 1.3, "PBEsol": 1.38, "RPBE": 1.27}, "end_over_start_eV": {"r²SCAN": 0.31, "PBEsol": 0.23, "RPBE": 0.35}, "substitution_energy_eV": {"r²SCAN": -0.7, "PBEsol": -0.49, "RPBE": -0.84}, "binding_to_the_vacancy_eV": {"r²SCAN": 0.16, "PBEsol": 0.23, "RPBE": 0.02}, "activation_over_the_host's_own_atom_eV": {"r²SCAN": -1.29, "PBEsol": -1.43, "RPBE": -1.02}, "barrier_of_the_host's_own_atom_eV": {"r²SCAN": 2.43, "PBEsol": 2.58, "RPBE": 2.27}, "vacancy's_formation_energy_with_no_guest_eV": {"r²SCAN": 0.37, "PBEsol": 0.47, "RPBE": -0.12}, "log10_of_the_hop's_rate_per_s": {"100 °C": {"r²SCAN": -4.6, "PBEsol": -5.8, "RPBE": -4.3, "spread": 1.5}, "400 °C": {"r²SCAN": 3.4, "PBEsol": 2.8, "RPBE": 3.6, "spread": 0.8}}, "host_settled_by_eV": {"r²SCAN": 0.27}, "in_r²SCAN": {"with_no_vacancy": {"distance_from_the_site_Å": 0.1, "neighbours": {"N": {"count": 7, "shortest_Å": 2.4, "mean_Å": 2.57}, "Nb": {"count": 14, "shortest_Å": 3.14, "mean_Å": 3.46}}, "charge_e": 1.71, "volume_Å³": 17.1, "moment_μB": 0.0}, "at_the_start": {"neighbours": {"N": {"count": 6, "shortest_Å": 2.35, "mean_Å": 2.49}, "Nb": {"count": 12, "shortest_Å": 3.23, "mean_Å": 3.43}}, "charge_e": 1.74, "volume_Å³": 18.1, "moment_μB": 0.0, "atoms_near": "N -1.60 1.18 1.26; N 1.71 1.30 -1.05; N -1.94 -1.05 -1.08; N 0.75 -2.30 -0.47; N 1.65 0.22 1.88; N -0.98 -1.83 1.84; Nb 0.16 1.65 2.77; Nb -0.75 -2.61 -1.76; Nb 2.59 1.88 0.81; Nb -3.23 0.68 -0.27; Nb 2.62 -1.68 1.19; Nb -1.89 0.14 -2.84; Nb 0.59 -1.22 3.16; Nb 0.88 1.13 -3.14; N -2.26 1.93 -1.84; Nb 3.32 -0.05 -1.32; Nb -2.27 -0.23 2.76; Nb -2.73 -2.28 0.50"}, "at_the_top": {"neighbours": {"N": {"count": 6, "shortest_Å": 2.25, "mean_Å": 2.65}, "Nb": {"count": 13, "shortest_Å": 3.15, "mean_Å": 3.61}}, "charge_e": 1.76, "volume_Å³": 19.2, "moment_μB": 0.0, "atoms_near": "N 2.06 0.10 -0.89; N -1.51 -0.02 1.69; N -2.07 0.80 -1.50; N -1.66 -2.04 -0.66; N 1.68 -0.90 2.11; Nb 1.12 -0.04 -2.94; N 1.43 2.03 1.94; Nb -3.12 -0.49 0.07; Nb 0.30 0.52 3.13; Nb 2.94 0.57 1.12; Nb -1.70 -0.98 -2.53; N 0.86 2.11 -2.40; N -1.41 2.93 0.93; N 1.02 -3.24 -0.02"}, "moving_most_across_the_top": "the guest", "at_the_end": {"neighbours": {"N": {"count": 7, "shortest_Å": 2.38, "mean_Å": 2.61}, "Nb": {"count": 13, "shortest_Å": 3.19, "mean_Å": 3.46}}, "charge_e": 1.77, "volume_Å³": 18.0, "moment_μB": 0.0}, "jump_Å": 2.52, "neighbours_left_behind": 11, "other_atoms_that_moved_over_1_Å": [], "band": [[0.0, 0.0], [0.1, 0.06], [0.4, 0.38], [0.8, 1.0], [1.2, 1.32], [1.6, 1.07], [2.0, 0.62], [2.3, 0.36], [2.5, 0.3]], "moved_with_spin": false, "rise_in_the_cell's_pressure_from_start_to_top_GPa": -0.14, "estimated_change_at_a_relaxed_volume_eV": {"barrier": 0.01}}}, {"hop": 4, "cell": 3, "between_sites_of": "Nb", "no_barrier": "From both sites the guest relaxed to within 1 Å of one place, so it makes no hop between them.", "doubts": ["Some of these results are doubtful; see the notes after them."], "substitution_energy_eV": {"r²SCAN": 1.32, "PBEsol": 1.42, "RPBE": 1.32}, "binding_to_the_vacancy_eV": {"r²SCAN": 1.47, "PBEsol": 1.54, "RPBE": 1.4}, "barrier_of_the_host's_own_atom_eV": {"r²SCAN": 0.47, "PBEsol": 0.57, "RPBE": 0.51}, "vacancy's_formation_energy_with_no_guest_eV": {"r²SCAN": 1.53, "PBEsol": 1.88, "RPBE": 1.11}, "in_r²SCAN": {"with_no_vacancy": {"distance_from_the_site_Å": 0.2, "neighbours": {"N": {"count": 5, "shortest_Å": 2.36, "mean_Å": 2.47}, "Nb": {"count": 11, "shortest_Å": 2.9, "mean_Å": 3.34}}, "charge_e": 1.33, "volume_Å³": 18.0, "moment_μB": 0.0}, "at_the_start": {"neighbours": {"N": {"count": 6, "shortest_Å": 2.34, "mean_Å": 2.58}, "Nb": {"count": 13, "shortest_Å": 3.02, "mean_Å": 3.57}}, "charge_e": 1.61, "volume_Å³": 19.1, "moment_μB": 0.0, "atoms_near": "N 0.89 -1.48 1.57; N 0.91 -0.67 -2.22; N -0.86 1.18 2.02; N 1.53 1.92 0.72; N -2.46 0.81 -0.29; N -1.87 -1.87 1.43; Nb -1.66 1.21 -2.21; Nb 0.52 -0.13 2.99; Nb -0.79 -1.81 -2.48; Nb 0.48 3.20 -0.54; Nb -2.22 2.53 1.00; Nb -3.33 -0.51 1.03; Nb 1.57 1.58 -2.79"}}, "notes_on_the_results": {"doubts": ["At the start, a host atom lies over 1 Å from its place in the hop of the host's own atom."]}}], "run_times": ["r²SCAN relaxations and elastic bands in our DFT code, for a hop into a vacancy, 3 runs (111 atoms): 34 to 56 s each on one H200.", "searches for lower electronic states, and single points in r²SCAN, PBEsol and RPBE, in our DFT code, 7 runs (111 to 112 atoms): 28 to 86 s each on one H200.", "a search for paths on the learned potential PET-MAD-S 1.6, 4 runs (111 atoms): 187 to 818 s each on 4 vCPUs (AMD EPYC, Intel Xeon).", "r²SCAN relaxations and elastic bands in our DFT code, for a hop into a vacancy, 5 runs (111 atoms): 16 to 35 s each on one H100.", "searches for lower electronic states, and single points in r²SCAN, PBEsol and RPBE, in our DFT code, 9 runs (111 to 112 atoms): 26 to 79 s each on one H100.", "r²SCAN relaxations in our DFT code, of a guest on the host's site, 4 runs (112 atoms): 129 to 211 s each on 8 vCPUs (AMD EPYC, AMD EPYC 9755).", "r²SCAN relaxation of an element's crystal in our DFT code, 2 runs (1 to 4 atoms): 9 to 338 s each on 8 vCPUs (AMD EPYC).", "PBEsol relaxation of an element's crystal in our DFT code, 2 runs (1 to 4 atoms): 7 to 19 s each on 8 vCPUs (AMD EPYC).", "RPBE relaxation of an element's crystal in our DFT code, 2 runs (1 to 4 atoms): 6 to 20 s each on 8 vCPUs (AMD EPYC)."]}